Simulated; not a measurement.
{"fragment": "CHCHO", "formula": "C2H2O", "face": "Ru(0001)", "about": "Part of a network of reactions for the thermal atomic layer deposition of Ru on itself. The slab was cut from the crystal at rev-vdW-DF2's lattice (a = 2.711, c = 4.276 Å), and is 6.4 Å thick, with its lowest 50% of atoms held. In rev-vdW-DF2's tests of this slab with Cl, CO and an adatom, a finer k-mesh than the energies' moved an energy of adsorption by up to 0.01 eV (0.5%), a wider cell (where the site was the same) by 0.01 eV (0.6%), and more held layers by 0.07 eV (3.3%), where the percentages are of those energies' mean size.", "method": "Plane-wave PAW DFT. rev-vdW-DF2 made the structures and vibrations, from starts that learned potentials proposed, and r²SCAN+rVV10, optB88-vdW and RPBE are single points on those structures. optB88-vdW is close kin to rev-vdW-DF2, so their agreement shows little, and RPBE has no dispersion, so it binds large fragments too weakly. A star marks what is adsorbed. Each fragment is alone in its cell on a clean face, where a film that grows is crowded and rough. Energies are electronic, with no zero-point energy unless they say so. The slab is Ru64, with its lowest 32 atoms held, in a cell of 1.02 nm² by 22.5 Å, with a dipole correction. Its k-mesh is 2×2 shifted for structures and 3×3 shifted for energies, which are extrapolated from a Gaussian smearing of 0.2 eV. Each energy had a search for lower electronic states. rev-vdW-DF2's also tested for a magnet, and the other methods have spin only where it found one. Free molecules and solids were relaxed in rev-vdW-DF2 too, in cells and meshes of their own, and each method has one cutoff for them and the slab. Atoms count as bonded within 1.22 times the sum of their covalent radii plus 0.1 Å, and hollows of different stacking aren't told apart. Wavenumbers are with the slab held still, so by the reduced mass the stretch of a bond to one of its atoms is too low, by up to about half where that atom is much the lighter.", "search": "The learned potential PET-MAD relaxed 48 starts, which were made by docking it at random sites. It then tried 32 changes to the lowest. Another learned potential relaxed 96 more starts. DFT relaxed 2 of the proposed structures.", "known_errors": ["Against 9 binding energies of H, O and small molecules on Ru, Rh and Ir, derived from measurements, the mean absolute error was 0.33 eV (29% of the mean size) in rev-vdW-DF2, 0.49 (43%) in r²SCAN+rVV10, 0.33 (29%) in optB88-vdW and 0.29 (25%) in RPBE. In rev-vdW-DF2, all of them were too strong. RPBE's error is mostly that of NH₃ and two alkanes, which it binds too weakly or not at all. In rev-vdW-DF2, 7 differences between them of over 0.2 eV (0.61 on average) were 25% off, and 100% had the right sign. So rev-vdW-DF2 missed our pass mark (0.2 eV and 25%, with differences under 50% off and 85% right in sign). Trends between faces are barely tested. No measured case had a halogen, a precursor or a large ligand, or was on Mo or a compound.", "A random 75 early fragments were searched again, about three times as hard and from another seed. In rev-vdW-DF2 that found a state over 0.1 eV lower (3% of a mean formation energy) in 6 of them, by at most 0.8 eV. The larger ones among them had had about 50 to 65 starts on PET-MAD, where later ones have 112."], "formation_energy_eV": {"reaction": "2 CH4(g) + H2O(g) → CHCHO* + 4 H2(g)", "rev-vdW-DF2": 1.77, "r²SCAN+rVV10": 1.96, "optB88-vdW": 1.74, "RPBE": 2.82, "range": "1.08 eV, 52% of their mean size (0.22 eV without RPBE)", "signs": "agree"}, "in_rev-vdW-DF2": {"bonded": "C to 2 Ru; O to 1 Ru", "bonds_to_the_slab_Å": {"C1–Ru(s)": [2.14, 2.15], "O5–Ru(s)": [2.08]}, "own_bonds_Å": {"C1–H2": 1.11, "C1–C3": 1.42, "C3–H4": 1.11, "C3–O5": 1.28}, "bader_charge_e": -0.64, "bader_charges_e": {"C1": -0.39, "H2": 0.02, "C3": 0.75, "H4": 0.06, "O5": -1.07}, "work_function_eV": {"clean": 5.3, "with_it": 4.94}, "d_band_centre_of_the_bonded_atoms_when_clean_eV": -1.46, "largest_move_of_a_slab_atom_Å": 0.05, "wavenumbers_cm-1": "77 127 238 265 335 437 661 776 922 1043 1205 1305 1403 2899 2940", "structure_Å": "C1 0.00 0.00 1.69; H2 0.00 -0.93 2.30; C3 -0.03 1.16 2.52; H4 -0.07 1.04 3.62; O5 -0.02 2.37 2.11; Ru(s) -1.35 0.24 0.04; Ru(s) 1.33 0.23 0.03; Ru(s) -0.01 2.62 0.04"}, "run_times": ["a search for a fragment's poses with the learned potential PET-MAD (69 atoms): 148 s on 16 vCPUs (AMD EPYC).", "relaxations with a learned potential, and not DFT (69 atoms): 13 s on one shared H100.", "rev-vdW-DF2 relaxation of a slab, 3 runs (64 to 69 atoms): 29 to 110 s each on 16 vCPUs (AMD EPYC).", "rev-vdW-DF2 single point on a slab, with a search for lower electronic states, 3 runs (64 to 69 atoms): 16 to 310 s each on 16 vCPUs (AMD EPYC).", "r²SCAN+rVV10 single point on a slab, with a search for lower electronic states, 2 runs (64 to 69 atoms): 106 to 130 s each on 16 vCPUs (AMD EPYC).", "optB88-vdW single point on a slab, with a search for lower electronic states, 2 runs (64 to 69 atoms): 32 to 43 s each on 16 vCPUs (AMD EPYC).", "RPBE single point on a slab, with a search for lower electronic states, 2 runs (64 to 69 atoms): 24 to 33 s each on 16 vCPUs (AMD EPYC).", "rev-vdW-DF2 force constants of an adsorbate by finite differences in the DFT code (69 atoms): 307 s on 16 vCPUs (AMD EPYC)."]}